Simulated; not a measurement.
{"formula": "BaPdIn6", "space_group": "P4/mmm", "property": "electric field gradients and quadrupole couplings", "method": {"name": "r²SCAN", "program": "dft", "known_error": "In our tests on 74 crystals, 83 quadrupole couplings of various elements lay typically 10% from the measured ones, and within 25% four times in five, though small ones can be far off."}, "notes": ["The gradients are for atoms at rest. Vzz is the tensor's principal value of largest size. A coupling is the size of eQVzz/h, for the isotope's tabulated quadrupole moment Q (Stone, IAEA, INDC(NDS)-0833, 2021). A site's number counts its element's sites in the structure's order.", "Spin–orbit coupling is left out, which can move the gradients at and beside In. In our tests it moved some heavy elements' by next to nothing, and Bi's in Bi₂Se₃ by over half."], "caution": "Some of these results are doubtful; see the notes after them.", "structure": {"cell": {"a": 4.828, "c": 9.125}, "sites": [["Ba", "1a", 0, 0, 0], ["Pd", "1b", 0, 0, 0.5], ["In", "2h", 0.5, 0.5, 0.1533], ["In", "4i", 0, 0.5, 0.3381]], "relaxed_in": "r²SCAN", "starting_structure": "a calculated one from the Open Quantum Materials Database"}, "values": {"sites": {"Ba": {"Vzz_1e21_V_per_m2": 3.76, "asymmetry": 0.0, "isotope": "137Ba", "quadrupole_coupling_size_MHz": 21.5, "highest_NQR_line_MHz": 10.7}, "Pd": {"Vzz_1e21_V_per_m2": null}, "In1": {"Vzz_1e21_V_per_m2": -2.24, "asymmetry": 0.0, "Vzz_axis": "along c (towards a neighbouring In)", "isotope": "115In", "quadrupole_coupling_size_MHz": 41.8, "highest_NQR_line_MHz": 6.96}, "In2": {"Vzz_1e21_V_per_m2": 9.06, "asymmetry": 0.49, "Vzz_axis": "at right angles to c", "isotope": "115In", "quadrupole_coupling_size_MHz": 169, "highest_NQR_line_MHz": 27.6}}}, "ground_state": {"method": "r²SCAN", "program": "dft", "energy_above_hull_meV_per_atom": 12, "magnetic_order": "none"}, "notes_on_the_results": {"notes": ["In 10²¹ V/m², Vzz comes out as +0.15 (asymmetry 0.00) at Pd. That isn't given as a value, since it changes much with the k-points.", "By Löwdin's projections, In1's p orbital along the axis of Vzz holds 0.74 electrons, and the two across it 0.73 each on average; In2's p orbital along the axis of Vzz holds 0.56 electrons, and the two across it 0.70 each on average. These counts move charge from anions to cations, so they compare only between sites with like neighbours, and to about 0.03 electron. In our tests an imbalance of under 0.2 electron followed the gradient poorly.", "At Ba, a coarser mesh of k-points may change the gradient by up to a quarter, or by 0.04 × 10²¹ V/m² where it is small."]}, "run_times": {"this_property": ["r²SCAN single point with electric field gradients (8 atoms, 1,960 k-points): 14 s on 16 vCPUs (AMD EPYC).", "r²SCAN single point with electric field gradients (8 atoms, 968 k-points): 30 s on 4 vCPUs (AMD EPYC).", "r²SCAN single point (8 atoms, 400 k-points): 25 s on 4 vCPUs (AMD EPYC).", "Together these used 7.4 vCPU-minutes."]}}